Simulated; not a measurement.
{"formula": "BePH3", "space_group": "C2", "property": "electric field gradients and quadrupole couplings", "method": {"name": "r²SCAN+rVV10", "program": "dft", "known_error": "In our tests on 74 crystals, 83 quadrupole couplings of various elements lay typically 10% from the measured ones, and within 25% four times in five, though small ones can be far off."}, "notes": ["The gradients are for atoms at rest. Vzz is the tensor's principal value of largest size. A coupling is the size of eQVzz/h, for the isotope's tabulated quadrupole moment Q (Stone, IAEA, INDC(NDS)-0833, 2021). A site's number counts its element's sites in the structure's order.", "Our tests had no ²H.", "The remaining notes are on the crystal's structure and ground state.", "The gap in r²SCAN+rVV10 is typically 20 to 30% too narrow, by our tests."], "caution": "Some of these results are doubtful; see the notes after them.", "structure": {"cell": {"a": 8.772, "b": 6.863, "c": 4.462, "beta": 106.15}, "sites": [["Be", "4c", 0.1135, 0, 0.4931], ["P", "4c", 0.2393, 0.2733, 0.6142], ["H", "4c", 0.0384, 0.9885, 0.748], ["H", "4c", 0.1368, 0.3812, 0.7477], ["H", "4c", 0.1602, 0.7106, 0.0949]], "relaxed_in": "r²SCAN+rVV10", "starting_structure": "a calculated one from the Alexandria database"}, "values": {"sites": {"Be": {"Vzz_1e21_V_per_m2": 0.35, "asymmetry": 0.65, "Vzz_axis": "at 52° to the line to its nearest atom, an H", "isotope": "9Be", "quadrupole_coupling_size_MHz": 0.447, "highest_NQR_line_MHz": 0.239}, "P": {"Vzz_1e21_V_per_m2": -9.25, "asymmetry": 0.84}, "H1": {"Vzz_1e21_V_per_m2": -0.75, "asymmetry": 0.32, "isotope": "2H", "quadrupole_coupling_size_MHz": 0.052, "highest_NQR_line_MHz": 0.043}, "H2": {"Vzz_1e21_V_per_m2": 1.76, "asymmetry": 0.06, "isotope": "2H", "quadrupole_coupling_size_MHz": 0.121, "highest_NQR_line_MHz": 0.093}, "H3": {"Vzz_1e21_V_per_m2": 1.75, "asymmetry": 0.07, "isotope": "2H", "quadrupole_coupling_size_MHz": 0.121, "highest_NQR_line_MHz": 0.093}}}, "ground_state": {"method": "r²SCAN+rVV10", "program": "dft", "energy_above_hull_meV_per_atom": 51, "magnetic_order": "none"}, "notes_on_the_results": {"notes": ["Where the asymmetry is near 1, Vzz's sign and axis say little.", "The remaining notes are on the crystal's structure and ground state.", "The crystal's relaxation began in space group P1 with 10 atoms in the primitive cell, and ended within 0.03 Å of the higher symmetry of space group C2."]}, "run_times": {"this_property": ["r²SCAN+rVV10 single point with electric field gradients (10 atoms, 324 k-points): 10 s on 16 vCPUs (Intel Xeon)."]}}